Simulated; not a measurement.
{"formula": "UO3", "space_group": "Pm-3m", "property": "Seebeck coefficient against doping and temperature", "of": {"carriers": "holes"}, "method": {"name": "Boltzmann equation at a constant relaxation time, on HSE06's bands with spin–orbit coupling, as our own script fitted them to its levels and r²SCAN's", "program": "The DFT code and BoltzTraP2 26.3.1", "known_error": "In our tests on 16 doped crystals with gaps under 1 eV in r²SCAN, it missed 66 measured coefficients by 20 μV/K in the median, and nine in ten by under 70."}, "notes": ["BoltzTraP2 interpolated the bands from 98 k-points that symmetry leaves distinct, and misses further points near the edges by about 1 meV.", "Each mass is that of one parabolic band with as many holes and the same conductivity or Seebeck coefficient.", "While one sign of carrier conducts, the coefficient depends on how the relaxation time changes with energy, and not on its length. The second set of values has scattering in proportion to the density of states, which in doped crystals missed measurements by more, nearly always falling short, and sometimes had the wrong sign.", "The highest power factor is sought among the dopings of 10¹⁷ to 10²¹ per cm³ that give the coefficient the carriers' own sign, and leave the Fermi level within 0.5 eV of the gap.", "Doping only moves the Fermi level in the static crystal's bands, which is crude at 10²¹ per cm³. Phonon drag and polarons are left out, and whether the crystal can be so doped or so heated isn't calculated.", "The remaining notes are on the crystal's structure and ground state.", "A real form can lie above another if it is made at high pressure or temperature. DFT can also misrank two forms, as r²SCAN puts rutile above anatase, and hcp Co above bcc.", "Where empty 5f levels set the gap, that in r²SCAN can be far narrower than a hybrid functional's, and we haven't tested it against measurement.", "With spin–orbit coupling a gap in r²SCAN is usually too narrow, so it needn't be nearer the real one than the gap without."], "caution": "The crystal's structure or ground state is in some doubt; see the notes after the results.", "structure": {"cell": {"a": 4.14}, "sites": [["U", "1a", 0, 0, 0], ["O", "3d", 0.5, 0, 0]], "relaxed_in": "r²SCAN", "starting_structure": "a measured one from the Crystallography Open Database"}, "values": {"net_doping_per_cm3": [1e+18, 1e+19, 1e+20, 1e+21], "seebeck_coefficient_microvolt_per_K": {"300 K": [512, 316, 138, 36], "600 K": [603, 406, 215, 71], "900 K": [657, 459, 266, 103]}, "seebeck_coefficient_with_scattering_by_density_of_states_microvolt_per_K": {"300 K": [460, 266, 101, 18], "600 K": [552, 355, 169, 38], "900 K": [604, 406, 214, 59]}, "conductivity_over_relaxation_time_1e18_per_ohm_m_s": {"300 K": [0.038, 0.38, 3.8, 34], "600 K": [0.037, 0.37, 3.7, 33], "900 K": [0.036, 0.36, 3.5, 32]}, "fermi_level_below_the_valence_band_top_eV": {"300 K": [-0.09, -0.03, 0.06, 0.29], "600 K": [-0.23, -0.11, 0.02, 0.28], "900 K": [-0.4, -0.22, -0.03, 0.27]}, "conductivity_mass_in_electron_masses": {"300 K": [0.74, 0.74, 0.75, 0.84], "600 K": [0.76, 0.76, 0.77, 0.85], "900 K": [0.79, 0.79, 0.8, 0.87]}, "seebeck_mass_in_electron_masses": {"300 K": [1.2, 1.2, 1.2, 1.2], "600 K": [1.2, 1.2, 1.2, 1.2], "900 K": [1.2, 1.2, 1.2, 1.2]}, "highest_power_factor_over_relaxation_time_1e10_W_per_m_K2_s": {"300 K": 7.1, "600 K": 20, "900 K": 35}, "doping_at_that_power_factor_per_cm3": {"300 K": 1e+20, "600 K": 3e+20, "900 K": 6e+20}, "seebeck_coefficient_at_that_power_factor_microvolt_per_K": {"300 K": 130, "600 K": 135, "900 K": 134}, "gap_of_these_bands_eV": 2.39}, "ground_state": {"method": "r²SCAN", "program": "dft", "energy_above_hull_meV_per_atom": 19, "magnetic_order": "none"}, "notes_on_the_results": {"notes": ["The bands are r²SCAN's, corrected by a fit to HSE06's own levels at 77 k-points. Near the edges the fit misses a point that is left out of it by about 6 meV, on average.", "The bands have a gap of 2.39 eV, against a gap of 1.03 eV in r²SCAN with spin–orbit coupling. HSE06 places f bands only roughly, so these results would be unreliable if the narrow f bands of U lay near a band edge, which this calculation doesn't tell.", "Within 0.3 eV of their top, the valence bands have maxima at Γ (one valley, shared by 2 bands).", "The remaining notes are on the crystal's structure and ground state.", "The crystal lies 19 meV per atom above another structure of this formula, one from our own calculations in space group I4/mmm."]}, "run_times": {"this_property": ["r²SCAN+SOC single point with band energies, 5 runs (4 atoms, 128 k-points): from 9 s (bands at 3 k-points) to 17 s (bands at 53 k-points) on 4 vCPUs (Intel Xeon), summing to 66 s.", "Gaussian-process model of a hybrid's correction to the bands, 4 runs: 1 s each on 4 vCPUs (AMD EPYC), summing to 4 s.", "HSE06+SOC single point with band energies, 3 runs (4 atoms, 5×5×5 k-mesh, light settings): from 2.6 min (bands at 20 k-points) to 6.8 min (bands at 28 k-points) on 16 vCPUs, summing to 15 min.", "BoltzTraP2, band interpolation and Boltzmann transport (4 atoms, 9 bands, 98 irreducible k-points): 6 s on 4 vCPUs (AMD EPYC).", "BoltzTraP2, band interpolation and search for valleys (4 atoms, 9 bands, 98 irreducible k-points): 3 s on 4 vCPUs (AMD EPYC).", "Together these used 4.1 vCPU-hours."]}}